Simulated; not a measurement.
{"formula": "Y4Te2SeS4", "space_group": "C2/m", "property": "relaxed structure and formation energy", "method": {"name": "r²SCAN+rVV10", "program": "dft", "known_error": "On compounds with a large volume per atom in our tests, it missed measured formation enthalpies by 0.06 eV per atom and volumes by 1.7% on average. Its competing phases and elements may have used one too. Put on one zero, their energies agreed within 0.13 meV per atom in nine of ten, but about one magnetic run in fifty ended in another state."}, "notes": ["A learned potential took the relaxation's first steps, and DFT finished it. No distortion of lower symmetry was looked for, except any that an order of spins or orbitals brings, so the crystal may be unstable against one.", "The values with spin–orbit coupling rest on a further run, with no atom moved. All the others leave it out.", "The hull is built from a list of measured and predicted phases of these elements, in the same method. Most of those were relaxed by a learned potential and then loosely by DFT, which in a few left the potential's cell as it was.", "In our tests the cohesive energies of 22 transition metals missed by 0.4 eV per atom on average, and a compound carries its elements' errors in proportion.", "A label such as S1 counts that element's sites, in the structure's order.", "Our list of phases has no other structure of this formula, so none was compared.", "The gap in r²SCAN+rVV10 is typically 20 to 30% too narrow, by our tests."], "values": {"formation_energy_eV_per_atom": -2.055, "energy_above_hull_meV_per_atom": 11, "cohesive_energy_eV_per_atom": 5.45, "band_gap_eV": 1.66, "gap_is_direct": false, "least_direct_gap_eV": 1.85, "density_g_per_cm3": 4.66, "volume_Å3_per_atom": 26.49, "magnetic_order": "none", "formation_energy_with_spin_orbit_eV_per_atom": -2.053, "band_gap_with_spin_orbit_eV": 1.59, "least_direct_gap_with_spin_orbit_eV": 1.76, "dimensions_of_bonding": 3, "is_polar": false, "nearest_neighbours_Å": {"Y–S": 2.69, "Te–Te": 2.79, "Y–Se": 2.95}, "neighbours": {"Y": "4 S (1 at 2.69, 1 at 2.70 and 2 at 2.74 Å), 1 Se at 2.95 Å and 2 Te at 3.26 Å [distorted YS₄SeTe₂ pentagonal bipyramid]", "Te": "1 Te at 2.79 Å and 4 Y at 3.26 Å", "Se": "4 Y at 2.95 Å", "S1": "4 Y (2 at 2.70 and 2 at 2.74 Å)", "S2": "4 Y (2 at 2.69 and 2 at 2.74 Å)"}, "lowest_mixture_of_other_formulas": [{"formula": "Y2S3", "space_group": "Pnma", "share_of_atoms": 0.53, "formation_energy_eV_per_atom": -2.427, "structure_is_from": "the Materials Project"}, {"formula": "YTe3", "space_group": "Cmcm", "share_of_atoms": 0.242, "formation_energy_eV_per_atom": -1.081, "structure_is_from": "the Materials Project"}, {"formula": "Y2Se2S", "space_group": "Cmcm", "share_of_atoms": 0.227, "formation_energy_eV_per_atom": -2.275, "structure_is_by_analogy": true}], "energy_above_that_mixture_meV_per_atom": 11}, "structure": {"cell": {"a": 6.665, "b": 13.548, "c": 6.665, "beta": 104.45}, "sites": [["Y", "8j", 0.2492, 0.3429, 0.7493], ["Te", "4i", 0.3673, 0, 0.6321], ["Se", "2a", 0, 0, 0], ["S", "4g", 0, 0.2868, 0], ["S", "4h", 0, 0.2128, 0.5]], "relaxed_in": "r²SCAN+rVV10", "before_relaxation": {"source": "a calculated one, made by putting other elements into a structure from the Materials Project or the Crystallography Open Database and relaxing it with the learned potential PET-OMat", "space_group": "C2/m", "cell": {"a": 6.686, "b": 13.628, "c": 6.69, "beta": 104.17}, "sites": [["Y", "8j", 0.2489, 0.3425, 0.7492], ["Te", "4i", 0.3657, 0, 0.6328], ["Se", "2a", 0, 0, 0], ["S", "4g", 0, 0.286, 0], ["S", "4h", 0, 0.2139, 0.5]]}}, "notes_on_the_results": {"notes": ["Through its 2 Te, 1 Se and 4 S, Y shares faces with 2 Y, edges with 6 Y, and corners with 3 Y.", "The formation energy is relative to hcp Y (ferromagnetic in r²SCAN+rVV10, unlike the real metal; the moments lower that metal by about 40 meV per Y atom), trigonal Te, trigonal Se and orthorhombic S₈.", "The Y₂S₃ in the mixture lies 10 meV per atom below a measured form, which is in space group P2_1/m (COD 4030479).", "No moments survive from a start with parallel spins.", "The band gap is indirect, from a point near k = (0.41, 0, −0.43) to the zone-boundary point k = (0, 0, 0.5). The least direct gap lies at a point near k = (0.23, 0, −0.33). Here k is in the reciprocal axes of the conventional cell."]}, "run_times": {"relaxation_and_ground_state": ["The learned potential PET-MAD, first guess at the structure, which DFT may not use (11 atoms): 11 s on 4 vCPUs (AMD EPYC).", "r²SCAN+rVV10 single point, 2 runs (11 atoms): 6 s (3×3×3 k-mesh) and 28 s (36 k-points, spin-polarised) on 4 vCPUs (AMD EPYC).", "r²SCAN+rVV10 single point (11 atoms, 135 k-points): 10 s on 16 vCPUs (AMD EPYC).", "r²SCAN+rVV10 relaxation (11 atoms, 36 k-points, 6 steps): 10 s on 16 vCPUs (AMD EPYC).", "r²SCAN+rVV10 single point with band energies, 3 runs (11 atoms, 36 k-points): from 7 s (bands at 45 k-points) to 10 s (bands at 92 k-points) on 16 vCPUs (AMD EPYC), summing to 25 s.", "r²SCAN+rVV10+SOC single point with band energies (11 atoms, 3×3×3 k-mesh, bands at 13 k-points): 13 s on 16 vCPUs (AMD EPYC).", "Together these used 18 vCPU-minutes."]}}